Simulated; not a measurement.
{"formula": "SrTiO3", "space_group": "P2_1/m", "property": "phonon spectrum", "method": {"name": "harmonic phonons by finite displacements in r²SCAN", "program": "The DFT code for the forces and phonopy 4.13 for the interpolation, with our own scripts for the force constants and sums", "known_error": "In our tests of r²SCAN on insulators without moments, the highest optical frequency at Γ, without any longitudinal shift, was typically 1.3% from the measured one (91 crystals) and the entropy at 298 K 1.2% (62), with nine in ten within about 6 and 4%, but one soft polar mode was 30% too low."}, "notes": ["The force constants are from frozen waves at 10 distinct wavevectors, on a superlattice that is at least 13 Å across.", "The LO–TO splitting is from Born charges and ε∞ found by perturbation theory with r²SCAN.", "The optical frequencies at Γ are without the shift of the longitudinal modes.", "The sums over the modes are given whether or not the crystal survives to each temperature, and leave out anharmonicity and thermal expansion.", "An instability between the calculated wavevectors could be missed, as could a weak one to a uniform strain.", "The Debye temperature is that of a Debye spectrum with the same mean frequency, and can lie far from the usual one, which rests on the sound waves.", "The dispersion's lines are in the reciprocal axes of the conventional cell, and run from Γ up to the wave that doubles the primitive cell. A point with * is interpolated, which is least sure for the lowest branches, and can make a real mode imaginary. At ζ = 0 the longitudinal modes have their shift for that direction.", "Wavevectors q are in the reciprocal axes of the conventional cell.", "The remaining notes are on the crystal's structure and ground state.", "In a wide-gap oxide of Ti, V, Nb, Ta, Mo or W, the gap in r²SCAN is typically 0 to 15% below the measured edge of absorption, by our tests."], "caution": "Some of these results are doubtful; see the notes after them.", "structure": {"cell": {"a": 5.807, "b": 3.863, "c": 7.85, "beta": 111.88}, "sites": [["Sr", "2e", 0.0531, 0.25, 0.3073], ["Ti", "2e", 0.4811, 0.25, 0.8385], ["O", "2e", 0.1928, 0.25, 0.6422], ["O", "2e", 0.5648, 0.25, 0.1097], ["O", "2e", 0.7456, 0.25, 0.7814]], "relaxed_in": "r²SCAN", "starting_structure": "a calculated one from the Open Quantum Materials Database"}, "values": {"has_imaginary_modes": null, "highest_frequency_cm-1": 903, "optical_frequencies_at_gamma_cm-1": [63, 109, 110, 147, 162, 167, 181, 204, 206, 211, 256, 300, 323, 323, 324, 325, 335, 406, 437, 438, 538, 584, 614, 691, 728, 793, 842], "highest_longitudinal_frequency_at_gamma_cm-1": 903, "frequencies_at_zone_boundary_cm-1": {"q = (1/2, 0, 1/2)": [6, 71, 100, 107, 118, 123, 128, 146, 167, 178, 198, 218, 224, 268, 299, 314, 320, 328, 337, 339, 390, 415, 439, 538, 590, 614, 702, 792, 837, 894], "q = (0, 0, 1/2)": [47, 60, 61, 92, 95, 98, 141, 165, 183, 186, 190, 205, 205, 277, 315, 316, 318, 323, 326, 335, 415, 417, 441, 539, 614, 642, 739, 745, 825, 843], "q = (1/2, 0, 0)": [70, 84, 104, 111, 115, 119, 129, 158, 163, 185, 197, 201, 204, 282, 310, 311, 314, 324, 327, 330, 408, 420, 441, 539, 593, 614, 721, 747, 866, 887], "q = (0, 1/2, 0)": [82, 82, 111, 111, 142, 142, 186, 186, 191, 191, 238, 238, 279, 279, 302, 302, 350, 350, 376, 376, 390, 390, 518, 518, 639, 639, 725, 725, 801, 801], "q = (1/2, 1/2, 1/2)": [94, 94, 99, 99, 129, 129, 167, 167, 205, 205, 245, 245, 280, 280, 292, 292, 350, 350, 363, 363, 411, 411, 502, 502, 634, 634, 734, 734, 809, 809], "q = (1/2, 1/2, 0)": [98, 98, 111, 111, 128, 128, 151, 151, 212, 212, 241, 241, 273, 273, 307, 307, 354, 354, 364, 364, 400, 400, 493, 493, 639, 639, 739, 739, 809, 809], "q = (0, 1/2, 1/2)": [102, 102, 115, 115, 122, 122, 182, 182, 193, 193, 244, 244, 276, 276, 322, 322, 348, 348, 366, 366, 381, 381, 501, 501, 648, 648, 729, 729, 802, 802]}, "dispersion_cm-1": {"(ζ, 0, 0)": {"ζ = 0": [0, 0, 0, 63, 110, 110, 147, 162, 167, 202, 206, 211, 230, 256, 300, 323, 324, 325, 335, 335, 406, 438, 438, 538, 596, 614, 728, 742, 842, 892], "ζ = 1/4*": [48, 60, 75, 87, 97, 114, 152, 152, 170, 198, 201, 204, 218, 263, 304, 321, 321, 326, 330, 331, 409, 427, 441, 539, 593, 614, 725, 744, 854, 890], "ζ = 1/2": [70, 84, 104, 111, 115, 119, 129, 158, 163, 185, 197, 201, 204, 282, 310, 311, 314, 324, 327, 330, 408, 420, 441, 539, 593, 614, 721, 747, 866, 887]}, "(0, ζ, 0)": {"ζ = 0": [0, 0, 0, 63, 109, 110, 147, 163, 167, 181, 204, 206, 211, 256, 315, 323, 324, 325, 335, 386, 406, 437, 538, 584, 614, 660, 691, 728, 793, 842], "ζ = 1/4*": [64, 74, 81, 99, 133, 138, 153, 164, 170, 195, 216, 217, 262, 266, 302, 310, 324, 336, 361, 379, 400, 427, 518, 537, 638, 651, 720, 728, 789, 828], "ζ = 1/2": [82, 82, 111, 111, 142, 142, 186, 186, 191, 191, 238, 238, 279, 279, 302, 302, 350, 350, 376, 376, 390, 390, 518, 518, 639, 639, 725, 725, 801, 801]}, "(0, 0, ζ)": {"ζ = 0": [0, 0, 0, 63, 110, 128, 147, 162, 167, 190, 206, 211, 220, 256, 300, 323, 324, 325, 325, 335, 406, 438, 441, 538, 614, 639, 728, 753, 828, 842], "ζ = 1/4*": [24, 38, 48, 69, 102, 121, 146, 164, 170, 189, 203, 205, 210, 270, 305, 315, 323, 325, 330, 335, 405, 434, 439, 539, 614, 641, 733, 750, 827, 842], "ζ = 1/2": [47, 60, 61, 92, 95, 98, 141, 165, 183, 186, 190, 205, 205, 277, 315, 316, 318, 323, 326, 335, 415, 417, 441, 539, 614, 642, 739, 745, 825, 843]}}, "density_of_states": {"bin_width_cm-1": 50, "percent_of_modes": [1, 10, 12, 10, 9, 7, 13, 9, 4, 2, 4, 2, 3, 2, 5, 2, 5, 1]}, "mean_frequency_cm-1": 348, "mean_frequency_by_element_cm-1": {"Sr": 139, "Ti": 361, "O": 413}, "debye_temperature_of_the_mean_frequency_K": 668, "widest_gap_cm-1": 0, "zero_point_energy_meV_per_atom": 64.8, "vibrational_free_energy_meV_per_atom": {"50 K": 65, "100 K": 63, "200 K": 52, "298 K": 34, "600 K": -58, "1000 K": -235}, "vibrational_entropy_J_per_K_mol_atoms": {"50 K": 1.6, "100 K": 5.8, "200 K": 14.2, "298 K": 21.2, "600 K": 36.2, "1000 K": 48.4}, "isochoric_heat_capacity_J_per_K_mol_atoms": {"50 K": 3.5, "100 K": 8.8, "200 K": 15.7, "298 K": 19.3, "600 K": 23.1, "1000 K": 24.2}, "isochoric_specific_heat_at_298_K_J_per_g_K": 0.525, "mean_on_site_force_constant_N_per_m": {"Sr": 123, "Ti": 505, "O": 207}, "rms_displacement_along_one_axis_at_298_K_Å": null, "rms_displacement_along_one_axis_at_0_K_Å": null, "rms_displacement_by_axis_at_298_K_Å": null}, "measured": ["Measured on SrTiO3 (Pm-3m): Debye temperature 515 K (from heat capacity below 9 K, on a single crystal).", "Measured on SrTiO3 (perovskite, cubic, Pm-3m): Debye temperature 689.6 K (298 K, from elastic constants, Hill average of single-crystal constants, ultrasonic pulse).", "Measured on SrTiO3 (Pm-3m): heat capacity 98.5 J/(mol K) (300 K, tabulated as constant-volume specific heat).", "Measured on SrTiO3 (Pm-3m): heat capacity 99 J/(mol K) (298 K).", "Measured on SrTiO3 (cubic, Pm-3m): heat capacity 98.5 J/(mol K) (single crystal).", "Measured on SrTiO3 (cubic perovskite, Pm-3m): highest zone-centre phonon 546 cm⁻¹ (earlier experimental reports).", "Measured on SrTiO3 (cubic perovskite, Pm-3m): highest zone-centre phonon 546.1 cm⁻¹ (single crystal, 300 K, FTIR reflectivity).", "Measured on SrTiO3 (cubic, Pm-3m): standard entropy 109 J/(mol K).", "Measured on SrTiO3 (perovskite, Pm-3m): standard entropy 109.1 J/(mol K), or 21.83 J/(K·mol of atoms) (298 K, galvanic cell measurements).", "Measured on SrTiO3 (cubic, Pm-3m): standard entropy 108.4 J/(mol K) (298 K)."], "ground_state": {"method": "r²SCAN", "program": "dft", "energy_above_hull_meV_per_atom": 82, "magnetic_order": "none"}, "notes_on_the_results": {"notes": ["The mode of 6 cm⁻¹ at q = (1/2, 0, 1/2) is within the calculation's noise of zero, and so might be imaginary.", "The zone's boundary is listed only where a wave doubles the cell. The softest mode there has 62% of its kinetic energy on Sr and 29% on O.", "The spectrum has no gap wider than 6 cm⁻¹.", "A mode at Γ or on the zone's boundary is too soft, beside the calculation's noise, to be sure of its frequency or that it's real, so the displacements are unsettled and may be far off, and the sums at 50 to 200 K are less sure than the rest.", "The remaining notes are on the crystal's structure and ground state.", "The crystal lies 82 meV per atom above another structure of this formula, one from the Materials Project in space group I4/mcm."]}, "run_times": {"this_property": ["r²SCAN single point, 83 runs: from 13 s (10 atoms, 64 k-points) to 37 s (20 atoms, 32 k-points) on 4 vCPUs (AMD EPYC), summing to 37 min.", "r²SCAN single point, 30 runs (40 atoms, 16 k-points): 14 to 23 s each on 16 vCPUs (AMD EPYC), summing to 9.6 min.", "r²SCAN DFPT permittivity and Born charges with their ground state (10 atoms, 60 k-points, further k-points of its own for the field's response): 10 s on 16 vCPUs (AMD EPYC).", "phonopy, phonon spectrum and thermal properties from given force constants (10 atoms): 5 s on 4 vCPUs (AMD EPYC).", "phonopy, phonon density of states from given force constants (10 atoms): 4 s on 4 vCPUs (AMD EPYC).", "phonopy, phonon dispersion from given force constants (10 atoms): 2 s on 4 vCPUs (AMD EPYC).", "Together these used 5.1 vCPU-hours."]}}